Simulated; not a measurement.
{"formula": "Mg2Rh3Ge", "space_group": "Cmmm", "property": "electric field gradients and quadrupole couplings", "method": {"name": "r²SCAN", "program": "dft", "known_error": "In our tests on 74 crystals, 83 quadrupole couplings of various elements lay typically 10% from the measured ones, and within 25% four times in five, though small ones can be far off."}, "notes": ["The gradients are for atoms at rest. Vzz is the tensor's principal value of largest size. A coupling is the size of eQVzz/h, for the isotope's tabulated quadrupole moment Q (Stone, IAEA, INDC(NDS)-0833, 2021). A site's number counts its element's sites in the structure's order."], "caution": "Some of these results are doubtful; see the notes after them.", "structure": {"cell": {"a": 4.303, "b": 12.934, "c": 6.134}, "sites": [["Mg", "2a", 0, 0, 0], ["Mg", "2d", 0, 0, 0.5], ["Mg", "4i", 0, 0.3332, 0], ["Rh", "4l", 0, 0.5, 0.2583], ["Rh", "8n", 0, 0.1725, 0.2689], ["Ge", "4j", 0, 0.342, 0.5]], "relaxed_in": "r²SCAN", "starting_structure": "a calculated one from the Alexandria database"}, "values": {"sites": {"Mg1": {"Vzz_1e21_V_per_m2": 0.33, "asymmetry": 0.98, "isotope": "25Mg", "quadrupole_coupling_size_MHz": 1.57, "highest_NQR_line_MHz": 0.416}, "Mg2": {"Vzz_1e21_V_per_m2": -0.68, "asymmetry": 0.36, "Vzz_axis": "along c", "isotope": "25Mg", "quadrupole_coupling_size_MHz": 3.3, "highest_NQR_line_MHz": 0.964}, "Mg3": {"Vzz_1e21_V_per_m2": 0.82, "asymmetry": 0.37, "Vzz_axis": "along c", "isotope": "25Mg", "quadrupole_coupling_size_MHz": 3.93, "highest_NQR_line_MHz": 1.15}, "Rh1": {"Vzz_1e21_V_per_m2": 1.68, "asymmetry": 0.33}, "Rh2": {"Vzz_1e21_V_per_m2": -1.8, "asymmetry": 0.23}, "Ge": {"Vzz_1e21_V_per_m2": -1.46, "asymmetry": 0.08, "isotope": "73Ge", "quadrupole_coupling_size_MHz": 6.94, "highest_NQR_line_MHz": 1.16}}}, "ground_state": {"method": "r²SCAN", "program": "dft", "energy_above_hull_meV_per_atom": 8, "magnetic_order": "none"}, "notes_on_the_results": {"notes": ["At Rh1, Rh2 and Ge, a coarser mesh of k-points may change the gradient by up to a quarter, or by 0.04 × 10²¹ V/m² where it is small.", "Where the asymmetry is near 1, Vzz's sign and axis say little.", "The remaining notes are on the crystal's structure and ground state.", "The crystal lies 8 meV per atom above another structure of this formula, one from OQMD in space group P-3m1."]}, "run_times": {"this_property": ["r²SCAN single point with electric field gradients, 2 runs (12 atoms): 6 s (540 k-points) and 9 s (1,050 k-points) on 16 vCPUs (AMD EPYC)."]}}